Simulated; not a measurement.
{"formula": "NdPt3", "space_group": "Pm-3m", "property": "electric field gradients and quadrupole couplings", "method": {"name": "r²SCAN", "program": "our DFT code", "known_error": "These runs use's own PAW data, which differ from the ground state's."}, "notes": ["The gradients are for atoms at rest. Vzz is the tensor's principal value of largest size.", "Spin–orbit coupling is left out, which can move the gradients at and beside Pt. In our tests it moved some heavy elements' by next to nothing, and Bi's in Bi₂Se₃ by over half.", "We haven't compared a gradient at Pt with measurement, so the known error doesn't cover it.", "In our tests on five metals of lanthanides with 4f in the core, each relaxed in both codes, our DFT code's and VASP's gradients at atoms other than the lanthanide and Pt differed by up to a quarter, and small ones and their asymmetries by more.", "The remaining notes are on the crystal's structure and ground state.", "A real form can lie above another if it is made at high pressure or temperature. DFT can also misrank two forms, as r²SCAN puts rutile above anatase, and hcp Co above bcc.", "Nd is calculated as trivalent, with its 4f electrons held in the core, so their moment and levels are left out. Its PAW file is pslibrary's, regenerated with an added f projector that was set by agreement with VASP.", "The ground state's values with spin–orbit coupling are our DFT code's without it, plus the changes that VASP finds in r²SCAN, since our DFT code can't add it with our PAW files that hold 4f electrons in the core."], "caution": "The crystal's structure or ground state is in some doubt; see the notes after the results.", "values": {"sites": {"Nd": {"Vzz_1e21_V_per_m2": 0.0}, "Pt": {"Vzz_1e21_V_per_m2": -12.6, "asymmetry": 0.0, "Vzz_axis": "along ⟨100⟩"}}}, "structure": {"cell": {"a": 4.175}, "sites": [["Nd", "1a", 0, 0, 0], ["Pt", "3c", 0, 0.5, 0.5]], "relaxed_in": "r²SCAN", "starting_structure": "a measured one from the Crystallography Open Database"}, "ground_state": {"method": "r²SCAN", "program": "our DFT code", "energy_above_hull_meV_per_atom": 77, "magnetic_order_without_4f_moments": "none"}, "notes_on_the_results": {"notes": ["Among the atoms of Pt, Vzz lies along 3 different directions.", "By Löwdin's projections in our DFT code, Pt's d orbitals hold 9.03 electrons, and dxy + dx²−y² − (dxz + dyz)/2 − dz² is +0.05, with z along the axis of Vzz. These counts move charge from anions to cations, so they compare only between sites with like neighbours, and to about 0.03 electron. A positive imbalance makes Vzz more positive, but uneven p orbitals, which aren't counted, often outweigh it.", "The gradient at Pt is what is left of large parts that cancel.", "The remaining notes are on the crystal's structure and ground state.", "Its volume ends 9% larger than in the measured structure from which it began, which is beyond the usual error.", "The crystal lies 77 meV per atom above another structure of this formula, one built by analogy with a form of NdNi₃, in space group R-3m."]}, "run_times": {"this_property": ["Our DFT code, r²SCAN single point with electric field gradients (4 atoms, 13,718 k-points): 69 s on 4 vCPUs (Intel Xeon).", "Our DFT code, r²SCAN single point with electric field gradients on a coarser k-mesh as a check (4 atoms, 5,488 k-points): 26 s on 4 vCPUs (Intel Xeon).", "Our DFT code, r²SCAN single point (4 atoms, 2,916 k-points): 10 s on 4 vCPUs (AMD EPYC).", "Together these used 7.0 vCPU-minutes."]}}